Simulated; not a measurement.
{"formula": "CaBiIn2O6", "space_group": "R3", "property": "refractive index and optical absorption", "method": {"name": "r²SCAN by independent particles, moved to HSE06's gap, without excitons, local fields, phonons or spin–orbit coupling", "program": "dft", "known_error": "We have no test on magnets, and in our tests on 54 other crystals with direct gaps over 1.2 eV, it missed the refractive index measured below the gap by 3% on average."}, "notes": ["The onsets share the error of HSE06's gap. We have no test on such magnets, and in our tests on 44 magnetic insulators of 3d metals HSE06 missed the measured gap by 0.7 eV on average.", "The remaining notes are on the crystal's structure and ground state.", "The gap of an oxide of Zn, Cd, In or tetravalent Sn in r²SCAN is often half the real one.", "r²SCAN can choose the wrong magnetic order, or give one to a crystal that really has none."], "caution": "Some of these results are doubtful; see the notes after them.", "structure": {"cell": {"a": 5.694, "c": 14.73}, "sites": [["Ca", "3a", 0, 0, 0], ["Bi", "3a", 0, 0, 0.492], ["In", "3a", 0, 0, 0.2783], ["In", "3a", 0, 0, 0.7794], ["O", "9b", 0.0255, 0.3089, 0.8797], ["O", "9b", 0.0328, 0.7347, 0.3848]], "relaxed_in": "r²SCAN", "starting_structure": "a calculated one from the Alexandria database"}, "values": {"refractive_index_at_long_wavelengths": 2.35, "electronic_permittivity": 5.51, "refractive_index_at_589_nm": 2.28, "refractive_index_at_589_nm_by_polarisation": {"across c": 2.42, "along c": 1.98}, "birefringence_at_long_wavelengths": 0.057, "birefringence_at_589_nm": 0.444, "abbe_number": null, "onset_of_direct_absorption_at_1_per_μm_eV": 1.22, "onset_above_band_gap_eV": 0.41, "onset_of_direct_absorption_at_10_per_μm_eV": 1.28, "direct_absorption_at_589_nm_per_μm": 0, "efficiency_of_an_ideal_solar_cell_0.5_μm_thick_by_direct_absorption_percent": 12.0}, "ground_state": {"method": "r²SCAN", "program": "dft", "energy_above_hull_meV_per_atom": 61, "magnetic_order": "antiferromagnetic"}, "notes_on_the_results": {"notes": ["Every transition is moved up by 0.66 eV, which makes the least direct gap 1.22 eV, as in HSE06. The band gap in HSE06 is 0.82 eV, and without phonons nothing is absorbed between the two.", "The transition across r²SCAN's least direct gap is weak: its Kane energy 2|p|²/m is 0.50 eV, as a mean over polarisations (0.00 across c and 1.5 along c). No transition at that point up to 3.0 eV higher has a mean Kane energy of 1 eV. But absorption is strong just above that gap, so the transition across the least direct gap doesn't describe the edge.", "The polarisations' onsets lie close together: their spread, from where one reaches 1 per μm to where all do, is 0.07 eV.", "Up to 8 eV, the mean ε₂, smoothed by 0.1 eV, has peaks of 5.2 at 1.3 eV, 3.1 at 2.7 eV, 2.4 at 4.4 eV and 3.9 at 6.2 eV.", "The mean index rises by 0.5449 from 656 to 486 nm, for an Abbe number of 2.4, which doesn't count, since the crystal absorbs at or near those wavelengths.", "Sunlight (AM1.5G) offers 53.4 mA/cm² above the band gap of 0.82 eV, of which a film 500 nm thick on a mirror, with no reflection at its front, absorbs 25.4 by direct transitions. With only the radiative loss of a perfect absorber with that gap, a film's efficiency would be 12.0%. With so indirect a gap a real film also absorbs with a phonon's help, as silicon does, and could be far more efficient. That is as uncertain as the absorption near the edge.", "The shift exceeds the gap that it corrects, so the strength of the absorption near the edge is uncertain. Where that absorption is strong, the index is uncertain too, even at long wavelengths. In a magnet one shift for all transitions is crude, and those within an ion's own shell, which colour many such crystals, are missing. If p, d or f levels of Bi form a band edge, spin–orbit coupling mixes them, which can brighten a weak or forbidden transition, though not one that parity forbids.", "The remaining notes are on the crystal's structure and ground state.", "By the formula's charges, its Bi has a partly filled s shell, so in the real crystal those ions may split into two valences, and have no moments. In our tests the lowest forms of BaBiO₃, SrBiO₃ and BiO₂ had two Bi sites and no moments."]}, "run_times": {"this_property": ["HSE06 single point with band energies (20 atoms, 32 k-points, bands at 3 k-points, spin-polarised): 1.8 min on 16 vCPUs (Intel Xeon).", "r²SCAN single point with independent-particle optics (20 atoms, 392 k-points, 157 bands, k·p interpolation between the k-points, spin-polarised): 3.0 min on 16 vCPUs (Intel Xeon).", "r²SCAN single point with independent-particle optics (20 atoms, 392 k-points, 1 k-point for the optics, 36 empty bands, spin-polarised): 2.5 min on 16 vCPUs (Intel Xeon).", "Together these used 1.9 vCPU-hours."]}}